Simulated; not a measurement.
{"formula": "LaNiCuGaSn", "space_group": "P4/nmm", "property": "relaxed structure and formation energy", "method": {"name": "r²SCAN", "program": "dft", "known_error": "On alloys and other crystals with few anions or none in our tests, it missed measured formation enthalpies by 0.05 eV per atom and volumes by 1.5% on average. Its competing phases and elements may have used any of our builds. Put on one zero, their energies agreed within 0.13 meV per atom in nine of ten, but about one magnetic run in fifty ended in another state."}, "notes": ["A learned potential took the relaxation's first steps, and DFT finished it. No distortion of lower symmetry was looked for, except any that an order of spins or orbitals brings, so the crystal may be unstable against one.", "The values with spin–orbit coupling rest on a further run, with no atom moved. All the others leave it out.", "The hull is built from a list of measured and predicted phases of these elements, in the same method. Most of those were relaxed by a learned potential and then loosely by DFT, which in a few left the potential's cell as it was.", "In our tests the cohesive energies of 22 transition metals missed by 0.4 eV per atom on average, and a compound carries its elements' errors in proportion.", "The states at the Fermi level are averaged over about 0.1 eV.", "Our list of phases has no other structure of this formula, so none was compared.", "r²SCAN puts grey tin, the reference for Sn, about 0.1 eV per atom too far below white tin, the metal (against the real difference in Mehl et al., arXiv:2010.07168). So a metal's formation energy can be about 0.1 eV too high for each Sn atom, as our fit to measured intermetallics also finds, with a wide scatter. That changes its energy above the hull only where elemental Sn is a competing phase."], "structure": {"origin_choice": 2, "cell": {"a": 4.4, "c": 10.015}, "sites": [["La", "2c", 0.25, 0.25, 0.2556], ["Ni", "2c", 0.25, 0.25, 0.6033], ["Cu", "2a", 0.75, 0.25, 0], ["Ga", "2b", 0.75, 0.25, 0.5], ["Sn", "2c", 0.25, 0.25, 0.8555]], "relaxed_in": "r²SCAN", "before_relaxation": {"source": "a calculated one from the Open Quantum Materials Database", "space_group": "P4/nmm", "origin_choice": 2, "cell": {"a": 4.418, "c": 10.097}, "sites": [["La", "2c", 0.25, 0.25, 0.2569], ["Ni", "2c", 0.25, 0.25, 0.605], ["Cu", "2a", 0.75, 0.25, 0], ["Ga", "2b", 0.75, 0.25, 0.5], ["Sn", "2c", 0.25, 0.25, 0.8553]]}}, "values": {"formation_energy_eV_per_atom": -0.558, "energy_above_hull_meV_per_atom": 8, "cohesive_energy_eV_per_atom": 4.27, "band_gap_eV": 0.0, "states_at_fermi_level_per_eV_per_atom": 0.49, "unenhanced_sommerfeld_coefficient_mJ_per_K2_per_mol_of_atoms": 1.16, "density_g_per_cm3": 7.7, "volume_Å3_per_atom": 19.39, "magnetic_order": "none", "formation_energy_with_spin_orbit_eV_per_atom": -0.559, "band_gap_with_spin_orbit_eV": 0.0, "states_at_fermi_level_with_spin_orbit_per_eV_per_atom": 0.49, "dimensions_of_bonding": 3, "is_polar": false, "nearest_neighbours_Å": {"Ni–Ga": 2.43, "Ni–Sn": 2.53, "Cu–Sn": 2.63, "La–Ga": 3.29}, "neighbours": {"La": "4 Ga at 3.29 Å, 4 Sn at 3.30 Å, 4 Cu at 3.38 Å and 5 Ni (4 at 3.42 and 1 at 3.48 Å)", "Ni": "4 Ga at 2.43 Å, 1 Sn at 2.53 Å and 5 La (4 at 3.42 and 1 at 3.48 Å)", "Cu": "4 Sn at 2.63 Å, 4 Cu at 3.11 Å and 4 La at 3.38 Å", "Ga": "4 Ni at 2.43 Å, 4 Ga at 3.11 Å and 4 La at 3.29 Å", "Sn": "1 Ni at 2.53 Å, 4 Cu at 2.63 Å and 4 La at 3.30 Å"}, "shortest_distances_of_other_pairs_Å": {"Ni–Ni": 3.74}, "lowest_mixture_of_other_formulas": [{"formula": "LaNi2Ga3", "space_group": "Cmcm", "share_of_atoms": 0.4, "formation_energy_eV_per_atom": -0.612, "structure_is_by_analogy": true}, {"formula": "LaNiCuSn2", "space_group": "P4/nmm", "share_of_atoms": 0.333, "formation_energy_eV_per_atom": -0.563, "structure_is_from": "OQMD"}, {"formula": "LaCuSn", "space_group": "P6_3/mmc", "share_of_atoms": 0.2, "formation_energy_eV_per_atom": -0.668, "structure_is_from": "the Materials Project"}, {"formula": "Cu", "share_of_atoms": 0.067}], "energy_above_that_mixture_meV_per_atom": 8}, "notes_on_the_results": {"notes": ["The formation energy is relative to double hcp La, ferromagnetic fcc Ni, fcc Cu, α-Ga and grey Sn.", "No lower state came from starting with parallel or opposed spins."]}, "run_times": {"relaxation_and_ground_state": ["The learned potential PET-OMat, first guess at the structure, which DFT may not use (10 atoms): 10 s on 4 vCPUs (AMD EPYC).", "r²SCAN single point, 8 runs (10 atoms): from 12 s (192 k-points, light settings) to 29 s (192 k-points, spin-polarised, light settings) on 4 vCPUs (AMD EPYC), summing to 2.4 min.", "r²SCAN single point, 4 runs (20 atoms, spin-polarised, light settings): from 15 s (98 k-points) to 26 s (96 k-points) on 16 vCPUs (AMD EPYC), summing to 78 s.", "r²SCAN relaxation (10 atoms, 196 k-points, 6 steps): 31 s on 4 vCPUs (AMD EPYC).", "r²SCAN single point with band energies (10 atoms, 256 k-points, bands at 126 k-points): 11 s on 16 vCPUs (AMD EPYC).", "r²SCAN single point with density of states (10 atoms, 147 k-points, 1,176-point k-mesh for the density of states): 8 s on 16 vCPUs (AMD EPYC).", "r²SCAN+SOC single point with density of states (10 atoms, 147 k-points, 1,176-point k-mesh for the density of states): 28 s on 16 vCPUs (AMD EPYC).", "Together these used 46 vCPU-minutes."]}}